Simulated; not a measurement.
{"formula": "CsKNp2O7", "space_group": "P4/mmm", "property": "effective masses", "method": {"name": "r²SCAN without spin–orbit coupling or phonons, as the bare bands' conductivity masses, averaged over each edge's carriers at 300 K", "program": "The DFT code and BoltzTraP2 26.3.1"}, "notes": ["A carrier's mass is the harmonic mean over directions.", "The distance to the next band is the least at one k-point, among the states within 0.1 eV of the edge.", "The moments are held in their order, which a real crystal may have lost at 300 K. Another order, even of nearly the same energy, can halve or double a heavy mass.", "Values are capped at 50 mₑ. A heavier mass is only rough, and the interpolation's noise can make it far too light.", "In reality an actinide's 5f bands are much changed by spin–orbit coupling and by correlation, which are left out, so the figures for any edge that is made of them are only a rough guide.", "The remaining notes are on the crystal's structure and ground state.", "A partly filled 5f shell has several states in r²SCAN, and a calculation can end in one that is up to 0.1 eV per atom above the lowest, with another gap and another ranking of the magnetic orders.", "The ground state's moments on neptunium are the spins alone, without the orbital moments that spin–orbit coupling brings. The real moments on neptunium, and their order, may be quite different, or they may vanish.", "r²SCAN puts the filled 5f levels of neptunium too high and the empty ones too low, so the real gap may be much wider than r²SCAN's, as it was by 1.5 to 2 eV in our tests of three dioxides.", "With spin–orbit coupling a gap in r²SCAN is usually too narrow, so it needn't be nearer the real one than the gap without.", "r²SCAN can choose the wrong magnetic order, or give one to a crystal that really has none."], "caution": "Some of these results are doubtful; see the notes after them.", "structure": {"cell": {"a": 4.225, "c": 10.79}, "sites": [["Cs", "1a", 0, 0, 0], ["K", "1b", 0, 0, 0.5], ["Np", "2h", 0.5, 0.5, 0.305], ["O", "1d", 0.5, 0.5, 0.5], ["O", "2h", 0.5, 0.5, 0.1332], ["O", "4i", 0, 0.5, 0.3147]], "relaxed_in": "r²SCAN", "starting_structure": "a calculated one from the Alexandria database"}, "values": {"electron_mass_mₑ": 3.2, "electron_masses_by_direction_mₑ": {"in the ab plane": 2.1, "along c": "over 50"}, "electron_density_of_states_mass_mₑ": 11, "effective_density_of_conduction_states_at_300_K_per_cm3": 9.7e+20, "distance_to_the_next_conduction_band_of_its_spin_eV": 0.0, "hole_mass_mₑ": "over 50", "hole_masses_by_direction_mₑ": {"in the ab plane": "over 50", "along c": "over 50"}, "hole_density_of_states_mass_mₑ": 47, "effective_density_of_valence_states_at_300_K_per_cm3": 8e+21, "distance_to_the_next_valence_band_of_its_spin_eV": 0.0}, "ground_state": {"method": "r²SCAN", "program": "dft", "energy_above_hull_meV_per_atom": 28, "magnetic_order": "antiferromagnetic"}, "notes_on_the_results": {"notes": ["Electrons: 2.13 mₑ in the ab plane and over 990 along c, with a harmonic mean of 3.19. Their density-of-states mass, with all bands and valleys, is 11.5 mₑ. Two bands of one spin meet at the edge, to within 5 meV.", "Holes: 780 mₑ in the ab plane and over 100000 along c, with a harmonic mean of 1200. Their density-of-states mass, with all bands and valleys, is 46.7 mₑ. Two bands of one spin meet at the edge, to within 5 meV.", "The gap of these bands, 1.73 eV, is well under HSE06's, 3.20, so their edges may be other states than the real ones, or have other shapes.", "The magnetic cell is twice as large as the crystal's primitive cell. That folds the bands, so the next band can be the same one, brought from another wavevector."], "on_the_method": {"known_error": "We have no test on magnets or on bands as narrow as its electrons' and holes', whose masses depend strongly on the functional, and whose real carriers often hop as small polarons."}}, "run_times": {"this_property": ["r²SCAN single point with band energies, 6 runs (22 atoms, 100 k-points, spin-polarised): from 22 s (bands at 2 k-points) to 2.9 min (bands at 320 k-points) on 16 vCPUs, summing to 9.1 min.", "BoltzTraP2, band interpolation and Boltzmann transport (22 atoms, 24 bands, 264 irreducible k-points): 8 s on 4 vCPUs (Intel Xeon).", "Together these used 2.4 vCPU-hours."]}}